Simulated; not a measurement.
{"subject": "A step of wet etching: the Si–O bond of SiH(OSiH₃)₂–OSiH₃, attacked in water by water, with 3 further water molecules", "context": "The cluster is a free molecule that stands for one site of hydrogen silsesquioxane, with no lattice to hold it. The etchant is met in rinses and every aqueous bath. Clusters and etchants are crossed systematically, so this needn't be a workable etch, and one step's rate isn't a film's etch rate.", "cluster_smiles": "[SiH3]O[SiH:1](O[SiH3])[O:2][SiH3]", "etchant_smiles": "[OH2:3]", "numbered_atoms": "1 is the centre, 2 leaves it, and 3 or an atom like it attacks. Protons on N, O, S and halogens are free to move, so the names are of the starting forms.", "total_charge": 0, "method": {"search": "A learned potential (OrbMol-v2), with a correction for the solvent that we fitted to DFT, searched at random for the complexes, intermediates and saddles, with protons passing directly or by way of the other molecules. It kept only paths on which the named etchant breaks the named bond, though a water may bind the centre too, and which leave the cluster's other bonds whole. So an attack by another of the molecules, on another bond or on a capping group may be faster. Most of that search ran on a quicker network that we taught to copy the potential, which then refined the lowest. All structures are closed shells, so no path by way of radicals, or of the solid's own electrons and holes, was searched.", "structures_and_vibrations": "B3LYP-D4 in PySCF, in a C-PCM continuum of water with SMD's radii (but at least 2 Å for metals), then converged the lowest candidates, followed each saddle downhill to both its ends by relaxations in short steps, and gave the vibrations, by differences of its forces. Its basis is def2-SVP on H to F, and def2-TZVP on heavier atoms without the main groups' f functions, with diffuse functions on N, chalcogens and halogens. Every structure, vibration and energy here is from DFT or beyond. ", "energies": "Final energies are single points by PySCF, in the def2-TZVPD basis with density fitting, in SMD's continuum of water at 25 °C, with SMD18's radii for Br and I and at least 2 Å for each metal. Elements past Kr have def2's scalar-relativistic core potentials, and there is no other relativity, no spin–orbit coupling and no counterpoise correction. The second continuum is C-PCM, with 1.2 times the van der Waals radii (1.32 Å for H, and at least 2.4 Å for metals) and no surface tensions. The values in a vacuum are on the same structures. There most ions with two or more negative charges don't bind their last electrons, which only the basis holds in. CCSD(T) is a composite estimate of its basis limit in a vacuum, with ωB97M-V's solvation energy added: Hartree–Fock in quadruple zeta, MP2's correlation extrapolated from triple and quadruple zeta (both by PySCF), and Psi4's DLPNO-CCSD(T) less its local MP2 in triple zeta, with its normal cut-offs, but for a tight one on pairs and looser ones on triples. The bases are jun-cc-pV(n+d)Z for H, B to F and Al to Cl, cc-pwCVnZ for the d block, and aug-cc-pwCVnZ less its highest diffuse shell for the heavier p block, with core potentials from Cu on. The d block's outer cores and the heavier p block's d shells are correlated, and other cores are frozen. On 14 small reactions of ours, the local approximation was 0.014 eV (0.6% of their mean size) from canonical CCSD(T) on average, and at most 0.04 eV (3%), and bound every complex a little too weakly.", "charges_and_bond_orders": "Charges, Wiberg's bond orders (both in intrinsic atomic orbitals) and frontier levels are ωB97M-V's in SMD. Atoms are numbered by their lines in that point's own structure, and angles are in degrees.", "free_energies": "A free energy adds to each method's energy the zero-point and thermal terms of a rigid rotor and harmonic oscillator, with Grimme's free-rotor entropy for soft modes, at 1 mol/L. Each state is the lowest arrangement that was found for it, with no symmetry number or entropy of conformers, so values are for one bond. Changes of conformer and of hydrogen bonds, the moves of protons away from an intermediate's centre or within the reactants' and products' complexes, and a metal's uptake of water are all taken to be fast.", "barriers_and_rates": "The barrier is the largest rise in free energy along the path, from the separate reactants, their complex, or any intermediate that is reached before that rise's top. B3LYP-D4, with estimated thermal terms, judges which minima off the path are so reached. But where such a minimum seemed deep enough to raise the barrier, and its way in lay within about 30 kJ/mol of that top, ωB97M-V at 25 °C settles it for all methods. Every method's barrier is along the path that is lowest by ωB97M-V, which needn't be its own lowest. Rates are Eyring's, with no tunnelling or recrossing. The continuum is that of pure water at 25 °C at every temperature, which is a rough stand-in for a hot or concentrated bath, and its own entropy is counted in the energy. Bringing molecules together costs a gas's entropy here, so a barrier from the separate reactants probably grows too fast with temperature, by roughly 15 kJ/mol in 100 K, and these rates give no reliable activation energy."}, "known_errors": "These calculations missed their check against measurements, in every method. On 31 measured rates of molecules in water, ωB97M-V's barriers are 13 kJ/mol (17%) off on average, which is over a hundredfold in rate. It orders 49 of 53 clearly different pairs of molecules' rates rightly, but its differences are about as far off as the measured ones are large. Against 19 etch rates of Si, Ge and their compounds, each taken as one site's barrier, it's 27 kJ/mol (30%) off, and orders only 16 of 21 clear pairs rightly, so it doesn't predict selectivities. Its 22 activation energies are 30 kJ/mol (51%) too low on average. No molecule tested an oxidation, fluoride's attack on Si, or any bond of Si or Ge but Si–O, and nothing tested HfO₂, ZrO₂, a low-k film or any III–V compound but AlN. For Si–O bonds, ωB97M-V's barriers are 13 kJ/mol (19%) too high on average for four methylsiloxanes with H₃O⁺ and OH⁻, but 30 (30%) too low against six etch rates of silica. In our own tests, three new searches in place of the one, with an earlier and less thorough way of following them up, moved 102 barriers by 4 kJ/mol (6%) on average, 13 of them by over 10, and by at most 26. Converging and vibrating the structures again in a triple-zeta basis on every atom moved 21 smaller cases' barriers by 1.2 kJ/mol (1.4%) on average, and by at most 4. The forces leave out the grid's response. Adding it, on a finer grid, moved 34 structures' free energies by 0.3 kJ/mol on average (0.4% of a typical barrier), and by at most 3.", "separate_reactants": {"about": "The zero of every level is the cluster alone at 1 mol/L, and the etchant together with its waters at 13.8 mol/L, which is pure water's 55.3 shared among such clusters, each in the continuum.", "cluster": {"centre": "Si3", "centre's_charge": 1.69, "centre's_neighbours": [{"atoms": "Si3–O6", "group": "O(Si), which leaves", "length_ang": 1.628, "bond_order": 0.73, "charge": -1.02, "hydrogen_bonds_accepted": 0}, {"atoms": "Si3–O2", "group": "O(Si)", "length_ang": 1.627, "bond_order": 0.73, "charge": -1.02, "hydrogen_bonds_accepted": 0, "angle_from_the_leaving_atom": 110}, {"atoms": "Si3–O4", "group": "O(Si)", "length_ang": 1.628, "bond_order": 0.73, "charge": -1.02, "hydrogen_bonds_accepted": 0, "angle_from_the_leaving_atom": 110}, {"atoms": "Si3–H11", "group": "H", "length_ang": 1.463, "bond_order": 0.85, "charge": -0.19, "angle_from_the_leaving_atom": 109}], "highest_filled_eV": -10.949, "lowest_empty_eV": 0.882}, "etchant_with_its_waters": {"molecules": "4 H₂O", "highest_filled_eV": -11.552}}, "mechanism": "associative: the centre takes a new group, and the bond breaks afterwards", "lowest_path_found": [{"point": "the reactants' complex", "molecules": "Si₄H₁₀O₃ + 4 H₂O", "free_energy_at_25_C_kJ_per_mol": {"ωB97M-V": 26.7, "PBE0-D3(BJ)": 27.7, "r²SCAN-D4": 24.6, "LC-ωPBE-D3(BJ)": 28.5, "ωB97M-V in C-PCM": 31.5}, "energy_without_thermal_terms_by_ωB97M-V_kJ_per_mol": -26.0, "centre": "Si3", "centre's_charge": 1.69, "centre's_neighbours": [{"atoms": "Si3–O6", "group": "O(Si), which leaves", "length_ang": 1.621, "bond_order": 0.74, "charge": -1.01, "hydrogen_bonds_accepted": 0}, {"atoms": "Si3–O2", "group": "O(Si)", "length_ang": 1.637, "bond_order": 0.71, "charge": -1.01, "hydrogen_bonds_accepted": 1, "angle_from_the_leaving_atom": 110}, {"atoms": "Si3–O4", "group": "O(Si)", "length_ang": 1.621, "bond_order": 0.75, "charge": -1.01, "hydrogen_bonds_accepted": 0, "angle_from_the_leaving_atom": 111}, {"atoms": "Si3–H15", "group": "H", "length_ang": 1.467, "bond_order": 0.84, "charge": -0.2, "angle_from_the_leaving_atom": 109}]}, {"point": "saddle 1", "what": "Between the two ends of its descents, Si3–O9 forms.", "unstable_mode_per_cm": "77i", "that_mode_mostly_changes": ["Si3–O9"], "free_energy_at_25_C_kJ_per_mol": {"ωB97M-V": 57.1, "PBE0-D3(BJ)": 62.1, "r²SCAN-D4": 56.6, "LC-ωPBE-D3(BJ)": 61.7, "ωB97M-V in C-PCM": 59.7}, "energy_without_thermal_terms_by_ωB97M-V_kJ_per_mol": -1.4, "centre": "Si3", "centre's_charge": 1.63, "centre's_neighbours": [{"atoms": "Si3–O6", "group": "O(Si), which leaves", "length_ang": 1.663, "bond_order": 0.68, "charge": -1.0, "hydrogen_bonds_accepted": 1}, {"atoms": "Si3–O2", "group": "O(Si)", "length_ang": 1.69, "bond_order": 0.62, "charge": -1.02, "hydrogen_bonds_accepted": 0, "angle_from_the_leaving_atom": 98}, {"atoms": "Si3–O4", "group": "O(Si)", "length_ang": 1.643, "bond_order": 0.72, "charge": -1.01, "hydrogen_bonds_accepted": 0, "angle_from_the_leaving_atom": 114}, {"atoms": "Si3–O9", "group": "OH₂", "length_ang": 2.241, "bond_order": 0.24, "charge": -0.74, "hydrogen_bonds_accepted": 0, "angle_from_the_leaving_atom": 85}, {"atoms": "Si3–H15", "group": "H", "length_ang": 1.464, "bond_order": 0.84, "charge": -0.2, "angle_from_the_leaving_atom": 118}]}, {"point": "intermediate 1", "what": "an adduct", "molecules": "Si₄H₁₂O₄ + 3 H₂O", "free_energy_at_25_C_kJ_per_mol": {"ωB97M-V": 56.5, "PBE0-D3(BJ)": 60.0, "r²SCAN-D4": 54.1, "LC-ωPBE-D3(BJ)": 59.8, "ωB97M-V in C-PCM": 60.2}, "energy_without_thermal_terms_by_ωB97M-V_kJ_per_mol": -7.2, "centre": "Si3", "centre's_charge": 1.62, "centre's_neighbours": [{"atoms": "Si3–O6", "group": "O(Si), which leaves", "length_ang": 1.68, "bond_order": 0.66, "charge": -1.0, "hydrogen_bonds_accepted": 1}, {"atoms": "Si3–O2", "group": "O(Si)", "length_ang": 1.727, "bond_order": 0.57, "charge": -1.02, "hydrogen_bonds_accepted": 0, "angle_from_the_leaving_atom": 94}, {"atoms": "Si3–O4", "group": "O(Si)", "length_ang": 1.659, "bond_order": 0.7, "charge": -1.02, "hydrogen_bonds_accepted": 0, "angle_from_the_leaving_atom": 115}, {"atoms": "Si3–O9", "group": "OH₂", "length_ang": 1.982, "bond_order": 0.36, "charge": -0.71, "hydrogen_bonds_accepted": 0, "angle_from_the_leaving_atom": 89}, {"atoms": "Si3–H15", "group": "H", "length_ang": 1.474, "bond_order": 0.82, "charge": -0.22, "angle_from_the_leaving_atom": 119}]}, {"point": "saddle 2", "what": "Between the two ends of its descents, H25 moves from O11 to O8.", "unstable_mode_per_cm": "370i", "that_mode_mostly_changes": ["O8–H25", "O11–H25"], "free_energy_at_25_C_kJ_per_mol": {"ωB97M-V": 78.7, "PBE0-D3(BJ)": 74.1, "r²SCAN-D4": 65.4, "LC-ωPBE-D3(BJ)": 75.8, "ωB97M-V in C-PCM": 83.5}, "energy_without_thermal_terms_by_ωB97M-V_kJ_per_mol": 27.8, "note": "By ωB97M-V, with the thermal terms, it lies under a neighbouring minimum, and so is no barrier from that side.", "centre": "Si3", "centre's_charge": 1.63, "centre's_neighbours": [{"atoms": "Si3–O6", "group": "O(Si), which leaves", "length_ang": 1.763, "bond_order": 0.54, "charge": -1.01, "hydrogen_bonds_accepted": 1}, {"atoms": "Si3–O2", "group": "O(Si)", "length_ang": 1.676, "bond_order": 0.67, "charge": -1.01, "hydrogen_bonds_accepted": 0, "angle_from_the_leaving_atom": 91}, {"atoms": "Si3–O4", "group": "O(Si)", "length_ang": 1.764, "bond_order": 0.54, "charge": -1.04, "hydrogen_bonds_accepted": 0, "angle_from_the_leaving_atom": 174}, {"atoms": "Si3–O11", "group": "OH₂", "length_ang": 1.748, "bond_order": 0.56, "charge": -0.74, "hydrogen_bonds_accepted": 0, "angle_from_the_leaving_atom": 87}, {"atoms": "Si3–H15", "group": "H", "length_ang": 1.484, "bond_order": 0.8, "charge": -0.24, "angle_from_the_leaving_atom": 90}], "other_changing_bonds": [{"atoms": "O8–H25", "length_ang": 1.24, "bond_order": 0.39}, {"atoms": "O11–H25", "length_ang": 1.171, "bond_order": 0.44}]}, {"point": "intermediate 2", "what": "an adduct", "molecules": "Si₄H₁₁O₄⁻ + H₃O⁺ + 2 H₂O", "free_energy_at_25_C_kJ_per_mol": {"ωB97M-V": 86.0, "PBE0-D3(BJ)": 80.3, "r²SCAN-D4": 72.0, "LC-ωPBE-D3(BJ)": 85.5, "ωB97M-V in C-PCM": 93.9}, "energy_without_thermal_terms_by_ωB97M-V_kJ_per_mol": 19.4, "centre": "Si3", "centre's_charge": 1.62, "centre's_neighbours": [{"atoms": "Si3–O6", "group": "O(Si), which leaves", "length_ang": 1.818, "bond_order": 0.49, "charge": -0.98, "hydrogen_bonds_accepted": 1}, {"atoms": "Si3–O2", "group": "O(Si)", "length_ang": 1.695, "bond_order": 0.64, "charge": -1.0, "hydrogen_bonds_accepted": 1, "angle_from_the_leaving_atom": 91}, {"atoms": "Si3–O4", "group": "O(Si)", "length_ang": 1.771, "bond_order": 0.54, "charge": -1.03, "hydrogen_bonds_accepted": 0, "angle_from_the_leaving_atom": 178}, {"atoms": "Si3–O9", "group": "OH", "length_ang": 1.691, "bond_order": 0.68, "charge": -0.87, "hydrogen_bonds_accepted": 1, "angle_from_the_leaving_atom": 89}, {"atoms": "Si3–H15", "group": "H", "length_ang": 1.49, "bond_order": 0.78, "charge": -0.25, "angle_from_the_leaving_atom": 88}]}, {"point": "saddle 3", "what": "Between the two ends of its descents, Si3–O6 breaks and H29 moves from O11 to O6.", "unstable_mode_per_cm": "539i", "that_mode_mostly_changes": ["O11–H29", "O6–H29"], "free_energy_at_25_C_kJ_per_mol": {"ωB97M-V": 80.6, "PBE0-D3(BJ)": 75.4, "r²SCAN-D4": 67.4, "LC-ωPBE-D3(BJ)": 79.4, "ωB97M-V in C-PCM": 85.3}, "energy_without_thermal_terms_by_ωB97M-V_kJ_per_mol": 22.0, "note": "By ωB97M-V, with the thermal terms, it lies under a neighbouring minimum, and so is no barrier from that side.", "centre": "Si3", "centre's_charge": 1.63, "centre's_neighbours": [{"atoms": "Si3–O6", "group": "OH(Si), which leaves", "length_ang": 1.899, "bond_order": 0.41, "charge": -0.91, "hydrogen_bonds_accepted": 0}, {"atoms": "Si3–O2", "group": "O(Si)", "length_ang": 1.683, "bond_order": 0.65, "charge": -1.0, "hydrogen_bonds_accepted": 1, "angle_from_the_leaving_atom": 89}, {"atoms": "Si3–O4", "group": "O(Si)", "length_ang": 1.741, "bond_order": 0.57, "charge": -1.03, "hydrogen_bonds_accepted": 0, "angle_from_the_leaving_atom": 177}, {"atoms": "Si3–O9", "group": "OH", "length_ang": 1.681, "bond_order": 0.7, "charge": -0.87, "hydrogen_bonds_accepted": 1, "angle_from_the_leaving_atom": 87}, {"atoms": "Si3–H15", "group": "H", "length_ang": 1.484, "bond_order": 0.78, "charge": -0.24, "angle_from_the_leaving_atom": 85}], "other_changing_bonds": [{"atoms": "O6–H29", "length_ang": 1.19, "bond_order": 0.43}, {"atoms": "O11–H29", "length_ang": 1.227, "bond_order": 0.4}]}, {"point": "the products' complex", "molecules": "Si₃H₈O₃ + SiH₄O + 3 H₂O", "free_energy_at_25_C_kJ_per_mol": {"ωB97M-V": 32.5, "PBE0-D3(BJ)": 27.8, "r²SCAN-D4": 26.4, "LC-ωPBE-D3(BJ)": 31.2, "ωB97M-V in C-PCM": 36.6}, "energy_without_thermal_terms_by_ωB97M-V_kJ_per_mol": -22.3, "centre": "Si3", "centre's_charge": 1.7, "centre's_neighbours": [{"atoms": "Si3–O6", "group": "OH(Si), which leaves", "length_ang": 4.144, "bond_order": 0, "charge": -0.9, "hydrogen_bonds_accepted": 1}, {"atoms": "Si3–O2", "group": "O(Si)", "length_ang": 1.621, "bond_order": 0.74, "charge": -1.01, "hydrogen_bonds_accepted": 0}, {"atoms": "Si3–O4", "group": "O(Si)", "length_ang": 1.627, "bond_order": 0.72, "charge": -1.02, "hydrogen_bonds_accepted": 0}, {"atoms": "Si3–O10", "group": "OH", "length_ang": 1.635, "bond_order": 0.75, "charge": -0.91, "hydrogen_bonds_accepted": 1}, {"atoms": "Si3–H15", "group": "H", "length_ang": 1.471, "bond_order": 0.83, "charge": -0.22}]}], "barrier": {"at_25_C_kJ_per_mol": {"ωB97M-V": 86.0, "PBE0-D3(BJ)": 80.3, "r²SCAN-D4": 72.0, "LC-ωPBE-D3(BJ)": 85.5, "ωB97M-V in C-PCM": 93.9}, "range_over_the_methods_kJ_per_mol": 21.9, "that_range_as_percent_of_ωB97M-V's_barrier": 25, "by_ωB97M-V_it_runs": "from the separate reactants to intermediate 2", "its_parts_by_ωB97M-V_kJ_per_mol": {"energy_in_a_vacuum": 24.1, "the_continuum": -4.7, "zero_point_energy": 12.5, "thermal_enthalpy": -5.8, "minus_T_times_entropy": 59.9}, "the_same_rise_by_the_structures'_B3LYP-D4_kJ_per_mol": 94.4}, "rates": [{"celsius": 25, "barrier_by_ωB97M-V_kJ_per_mol": 86.0, "log10_of_the_rate_per_second_in_pure_water": {"ωB97M-V": -2.3, "PBE0-D3(BJ)": -1.3, "r²SCAN-D4": 0.2, "LC-ωPBE-D3(BJ)": -2.2, "ωB97M-V in C-PCM": -3.7}}, {"celsius": 80, "barrier_by_ωB97M-V_kJ_per_mol": 96.6, "log10_of_the_rate_per_second_in_pure_water": {"ωB97M-V": -1.4, "PBE0-D3(BJ)": -0.6, "r²SCAN-D4": 0.7, "LC-ωPBE-D3(BJ)": -1.4, "ωB97M-V in C-PCM": -2.6}}, {"celsius": 160, "barrier_by_ωB97M-V_kJ_per_mol": 112.0, "log10_of_the_rate_per_second_in_pure_water": {"ωB97M-V": -0.5, "PBE0-D3(BJ)": 0.1, "r²SCAN-D4": 1.1, "LC-ωPBE-D3(BJ)": -0.5, "ωB97M-V in C-PCM": -1.5}}], "net_reaction": {"about": "That bond's reaction with the neutral reagent, between separate molecules in the continuum with no explicit water, each at 1 mol/L but for water, which is pure. Against eight measured equilibria, ωB97M-V's net reactions are 28 kJ/mol (109%) too favourable for the four in which HF replaces a borate's OH, and 6 (47%) off on average for the rest.", "smiles": "O + [SiH3]O[SiH](O[SiH3])O[SiH3] >> O[SiH3] + O[SiH](O[SiH3])O[SiH3]", "free_energy_at_25_C_kJ_per_mol": {"ωB97M-V": 6.8, "PBE0-D3(BJ)": 8.2, "r²SCAN-D4": 5.9, "LC-ωPBE-D3(BJ)": 9.9, "CCSD(T)": 9.2, "ωB97M-V in C-PCM": 6.9}, "energy_without_thermal_terms_by_ωB97M-V_kJ_per_mol": 21.3}, "other_saddles_or_held_points": {"about": "These are the structures' own B3LYP-D4 energies, with no thermal terms, above the reactants' complex. None is on the paths above.", "list": [{"between": ["the products' complex", "intermediate 1"], "is_a_saddle": true, "energy_kJ_per_mol": 69.0, "changing_bonds_ang": ["O–H 1.56", "O–H 1.57", "O–H 1.02", "O–H 1.20", "O–H 1.22", "O–H 1.02"]}, {"between": ["the reactants' complex", "intermediate 2"], "is_a_saddle": true, "energy_kJ_per_mol": 69.3, "changing_bonds_ang": ["O–H 1.21", "O–H 1.48", "O–H 1.21", "O–H 1.05"]}]}, "starts_in_the_search": 9814, "series": ["Si(OSiH₃)₂R–OSiH₃, in which what changes is the group R on the centre", "Si–OSiH₃, with OSiH₃ or H on the centre, in which what changes is the number of H groups on the centre", "SiH(OSiH₃)₂–OSiH₃ with each etchant"], "structures_ang": {"the separate cluster": ["Si 1.276 -0.475 -2.249", "O 0.045 0.480 -1.705", "Si -1.075 0.769 -0.561", "O -0.399 1.595 0.669", "Si 0.950 1.862 1.581", "O -1.669 -0.642 -0.009", "Si -1.509 -1.902 1.044", "H 1.302 -1.741 -1.478", "H 2.558 0.246 -2.074", "H 1.051 -0.760 -3.684", "H -2.163 1.560 -1.137", "H 2.108 1.162 0.973", "H 0.714 1.347 2.949", "H 1.207 3.319 1.628", "H -1.102 -3.111 0.291", "H -2.815 -2.134 1.702", "H -0.480 -1.574 2.061"], "the reactants' complex": ["Si -2.746 -0.199 -0.739", "O -1.307 0.580 -1.011", "Si -0.085 0.668 -2.097", "O 0.965 1.782 -1.562", "Si 2.501 2.162 -1.099", "O 0.630 -0.777 -2.262", "Si 1.230 -2.202 -1.693", "O 1.388 -0.204 1.137", "O -1.986 0.155 3.025", "O -0.459 -1.951 2.137", "O -0.408 1.857 1.515", "H -3.484 -0.329 -2.019", "H -2.481 -1.543 -0.178", "H -3.520 0.616 0.219", "H -0.616 1.079 -3.401", "H 2.483 2.665 0.292", "H 3.378 0.974 -1.205", "H 3.000 3.228 -2.000", "H 2.598 -2.004 -1.165", "H 0.343 -2.743 -0.639", "H 1.275 -3.147 -2.834", "H 0.262 -1.395 1.747", "H 2.199 -0.108 1.657", "H -1.872 0.219 3.985", "H -1.013 1.344 2.104", "H -1.491 -0.661 2.760", "H -0.873 -2.387 1.376", "H 0.857 0.607 1.328", "H -0.768 1.713 0.622"], "saddle 1": ["Si 0.593 2.704 2.740", "O 0.407 1.724 1.445", "Si -0.468 0.412 0.836", "O -1.312 1.163 -0.357", "Si -1.229 2.636 -1.095", "O 0.821 -0.486 0.289", "Si 2.437 -0.307 0.655", "O -0.432 -3.793 0.081", "O -1.710 -1.314 0.129", "O 0.594 -2.173 -1.957", "O -1.937 -1.342 -2.642", "H -0.269 2.254 3.865", "H 0.223 4.094 2.377", "H 2.010 2.682 3.179", "H -1.149 -0.026 2.055", "H -1.567 3.721 -0.143", "H 0.127 2.871 -1.647", "H -2.216 2.623 -2.200", "H 2.638 -0.262 2.121", "H 3.109 -1.500 0.093", "H 2.994 0.913 0.028", "H 0.233 -3.938 0.771", "H 0.072 -3.448 -0.687", "H -1.286 -2.196 0.254", "H -1.884 -1.262 -0.842", "H 1.428 -2.167 -2.450", "H 0.699 -1.511 -1.238", "H -1.936 -0.455 -3.032", "H -0.991 -1.617 -2.628"], "intermediate 1": ["Si 0.720 2.469 2.736", "O 0.345 1.705 1.346", "Si -0.459 0.300 0.745", "O -1.572 1.128 -0.164", "Si -1.742 2.726 -0.535", "O 0.874 -0.255 -0.112", "Si 2.365 0.478 -0.227", "O -0.229 -3.646 0.609", "O -1.459 -1.299 0.135", "O 0.846 -2.567 -1.695", "O -1.628 -1.676 -2.524", "H 2.103 3.003 2.647", "H 0.640 1.542 3.896", "H -0.207 3.604 2.980", "H -0.748 -0.275 2.071", "H -2.031 3.538 0.671", "H -0.531 3.258 -1.207", "H -2.891 2.824 -1.467", "H 3.025 0.587 1.094", "H 3.168 -0.422 -1.090", "H 2.280 1.807 -0.871", "H -1.069 -2.175 0.409", "H 0.252 -3.537 -0.242", "H -0.789 -4.429 0.490", "H -1.607 -1.368 -0.850", "H 1.703 -2.685 -2.131", "H 0.923 -1.741 -1.163", "H -1.571 -0.861 -3.046", "H -0.711 -2.034 -2.505"], "saddle 2": ["Si -1.461 -0.334 3.210", "O -0.419 -0.515 1.947", "Si -0.641 -0.506 0.286", "O -2.389 -0.339 0.450", "Si -3.676 -1.265 0.078", "O 1.101 -0.522 0.016", "Si 2.341 -0.249 1.055", "O 1.077 2.557 -1.221", "O 1.851 -1.169 -2.495", "O 2.532 1.389 -3.034", "O -0.665 1.059 -0.492", "H -2.126 0.991 3.194", "H -0.643 -0.437 4.444", "H -2.492 -1.401 3.240", "H -0.778 -1.752 -0.507", "H -4.024 -1.169 -1.367", "H -3.434 -2.701 0.388", "H -4.846 -0.806 0.869", "H 2.208 1.048 1.768", "H 2.491 -1.331 2.060", "H 3.586 -0.202 0.244", "H 3.487 1.475 -2.892", "H 1.690 2.120 -1.903", "H 1.531 -0.991 -1.572", "H 0.211 1.759 -0.831", "H 1.064 -1.451 -2.987", "H 2.330 0.423 -2.905", "H 1.633 2.839 -0.477", "H -1.537 1.479 -0.563"], "intermediate 2": ["Si 0.464 2.316 -1.533", "O 0.140 0.780 -0.987", "Si 0.659 0.104 0.477", "O 1.166 1.697 1.063", "Si 2.463 2.390 1.757", "O 0.174 -1.554 -0.088", "Si 1.249 -2.725 -0.532", "O -2.161 -0.085 -2.260", "O -0.497 -0.023 1.706", "O -3.032 -0.958 1.656", "O -2.254 -1.995 -0.549", "H -0.264 3.363 -0.779", "H -0.029 2.333 -2.933", "H 1.916 2.609 -1.549", "H 2.056 -0.402 0.594", "H 2.314 2.452 3.237", "H 3.715 1.642 1.456", "H 2.614 3.779 1.252", "H 2.055 -3.196 0.623", "H 0.459 -3.861 -1.066", "H 2.178 -2.241 -1.586", "H -2.712 -1.646 0.299", "H -1.292 0.198 -1.885", "H -0.497 0.771 2.262", "H -1.975 -0.363 -3.170", "H -2.109 -0.614 1.784", "H -3.175 -1.600 2.370", "H -2.393 -1.299 -1.281", "H -1.233 -1.872 -0.337"], "saddle 3": ["Si 0.539 2.304 -1.613", "O 0.158 0.807 -0.997", "Si 0.633 0.173 0.488", "O 1.173 1.719 1.080", "Si 2.470 2.409 1.784", "O 0.104 -1.548 -0.114", "Si 1.211 -2.720 -0.541", "O -2.218 0.016 -2.248", "O -0.563 0.025 1.660", "O -3.041 -1.113 1.779", "O -2.221 -2.029 -0.569", "H -0.165 3.399 -0.907", "H 0.075 2.276 -3.021", "H 2.001 2.542 -1.597", "H 1.982 -0.431 0.613", "H 2.258 2.567 3.247", "H 3.697 1.592 1.578", "H 2.694 3.755 1.197", "H 1.971 -3.179 0.645", "H 0.431 -3.844 -1.107", "H 2.155 -2.196 -1.556", "H -2.692 -1.760 0.271", "H -1.340 0.258 -1.874", "H -0.593 0.806 2.233", "H -2.046 -0.214 -3.174", "H -2.138 -0.712 1.837", "H -3.072 -1.781 2.481", "H -2.421 -1.326 -1.251", "H -1.041 -1.795 -0.325"], "the products' complex": ["Si -0.920 2.573 -1.917", "O -0.421 2.446 -0.358", "Si -0.060 1.780 1.074", "O 1.252 0.825 0.958", "Si 2.793 0.521 0.472", "O -0.336 -1.804 -0.988", "Si 0.527 -1.282 -2.297", "O -2.635 -0.684 -0.298", "O -0.914 -1.153 3.165", "O -1.339 0.879 1.552", "O 0.586 -2.636 1.458", "H -1.842 3.729 -2.023", "H -1.625 1.337 -2.333", "H 0.256 2.793 -2.790", "H 0.214 2.867 2.028", "H 2.868 -0.868 -0.035", "H 3.705 0.674 1.631", "H 3.188 1.466 -0.600", "H 1.036 0.098 -2.100", "H 1.672 -2.208 -2.446", "H -0.309 -1.301 -3.524", "H -3.014 -0.150 -1.013", "H -1.221 -1.381 -0.780", "H -2.276 -0.033 0.350", "H -0.348 -1.737 2.595", "H -0.365 -0.934 3.934", "H -1.181 0.144 2.221", "H 0.421 -3.590 1.512", "H 0.285 -2.373 0.555"]}, "run_times": ["search by a learned potential (OrbMol-v2) plus a model of solvation (29 atoms): 821 s on 32 vCPUs (AMD EPYC).", "convergence of saddles, with the descents to their ends, by B3LYP-D4 in C-PCM water, in PySCF, 5 runs (29 atoms): 615 to 1,123 s each on 8 vCPUs (AMD EPYC, Intel Xeon).", "relaxation of the lowest candidates by B3LYP-D4 in C-PCM water, in PySCF, 5 runs (17 to 29 atoms): 175 to 674 s each on 8 vCPUs (AMD EPYC, Intel Xeon).", "vibrations by B3LYP-D4 in C-PCM water, in PySCF, 7 runs (29 atoms): 424 to 777 s each on 32 vCPUs (AMD EPYC, Intel Xeon).", "def2-TZVPD single points in PySCF, in four functionals in SMD water, and in ωB97M-V also in C-PCM and a vacuum, 14 runs (3 to 29 atoms): 18 to 1,452 s each on 4 vCPUs (AMD EPYC, Intel Xeon).", "search by a learned potential (OrbMol-v2) plus a model of solvation, 3 runs (12 to 17 atoms): 121 to 287 s each on 16 vCPUs (AMD EPYC).", "vibrations by B3LYP-D4 in C-PCM water, in PySCF, 2 runs (14 to 17 atoms): 137 to 191 s each on 16 vCPUs (AMD EPYC).", "relaxation of the lowest candidates by B3LYP-D4 in C-PCM water, in PySCF, 4 runs (3 to 14 atoms): 17 to 184 s each on 4 vCPUs (AMD EPYC).", "vibrations by B3LYP-D4 in C-PCM water, in PySCF, 3 runs (3 to 12 atoms): 7 to 235 s each on 4 vCPUs (AMD EPYC, Intel Xeon).", "search by a learned potential (OrbMol-v2) plus a model of solvation, 2 runs (3 to 6 atoms): 10 to 18 s each on 4 vCPUs (AMD EPYC)."]}